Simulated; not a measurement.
{"formula": "Cs2K2RuO4", "space_group": "C2/m", "property": "electric field gradients and quadrupole couplings", "method": {"name": "r²SCAN", "program": "dft", "known_error": "In our tests on 74 crystals, none a known magnet or with a U, 83 quadrupole couplings lay typically 10% from the measured ones, but small ones can be far off, and in four salts with nearly degenerate d orbitals Fe's Mössbauer splittings were mostly 1.6 to 3 times too large."}, "notes": ["The gradients are for atoms at rest. Vzz is the tensor's principal value of largest size. A coupling is the size of eQVzz/h, for the isotope's tabulated quadrupole moment Q (Stone, IAEA, INDC(NDS)-0833, 2021).", "The gradients are those of the magnetic state, whose order, uneven filling of the orbitals or slight distortion can give a site a gradient or an asymmetry that the structure's symmetry forbids. Where it makes a site's atoms differ, the largest is given. An NQR line leaves out the hyperfine field of that order, which would split it.", "The remaining notes are on the crystal's structure and ground state.", "r²SCAN can choose the wrong magnetic order, or give one to a crystal that really has none."], "caution": "Some of these results are doubtful; see the notes after them.", "structure": {"cell": {"a": 10.307, "b": 6.506, "c": 6.175, "beta": 110.62}, "sites": [["Cs", "4i", 0.3856, 0, 0.1748], ["K", "4i", 0.1993, 0, 0.583], ["Ru", "2a", 0, 0, 0], ["O", "8j", 0.1115, 0.2053, 0.196]], "relaxed_in": "r²SCAN", "starting_structure": "a calculated one, made by putting other elements into a structure from the Materials Project or the Crystallography Open Database and relaxing it with the learned potential PET-OMat"}, "values": {"sites": {"Cs": {"Vzz_1e21_V_per_m2": 15.0, "asymmetry": 0.51, "isotope": "133Cs", "quadrupole_coupling_size_MHz": 1.24, "highest_NQR_line_MHz": 0.259}, "K": {"Vzz_1e21_V_per_m2": 4.02, "asymmetry": 0.56, "Vzz_axis": "at 75° to its shortest bond (to O)", "isotope": "39K", "quadrupole_coupling_size_MHz": 5.86, "highest_NQR_line_MHz": 3.08}, "Ru": {"Vzz_1e21_V_per_m2": 0.95, "asymmetry": 0.99, "isotope": "101Ru", "quadrupole_coupling_size_MHz": 10.6, "highest_NQR_line_MHz": 2.8}, "O": {"Vzz_1e21_V_per_m2": -1.98, "asymmetry": 0.3, "isotope": "17O", "quadrupole_coupling_size_MHz": 1.23, "highest_NQR_line_MHz": 0.361}}}, "ground_state": {"method": "r²SCAN", "program": "dft", "energy_above_hull_meV_per_atom": 7, "magnetic_order": "antiferromagnetic", "kind_of_order_is_decided_in_this_method": false}, "notes_on_the_results": {"notes": ["Where the asymmetry is near 1, Vzz's sign and axis say little.", "The remaining notes are on the crystal's structure and ground state.", "The magnetic order is undecided, since the lowest states are too close to rank with confidence.", "The gap depends on the order: in r²SCAN and on the same k-points, another state, with a net moment of 2.0 μB per formula unit, has a gap that is 0.12 eV narrower.", "Without a U, the gap in r²SCAN of a compound with moments on an open d shell can be several times too narrow.", "The ground state leaves out spin–orbit coupling, which is strong on Ru, and can change or remove the moments, and with them the order and any gap."]}, "run_times": {"this_property": ["r²SCAN single point with electric field gradients (18 atoms, 96 k-points, spin-polarised): 38 s on 16 vCPUs (AMD EPYC)."]}}